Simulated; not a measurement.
{"formula": "LaY2Ni2B2N3", "space_group": "I4/mmm", "property": "Bader charges", "method": {"name": "r²SCAN, with Bader's analysis of the density", "program": "our DFT code", "known_error": "In our tests on over 100 crystals, our DFT code's and VASP's mean charges of an element differed by 0.01 e in the median, and by about 0.3 e at most, in perchlorates, where our DFT code's match a calculation with all the electrons."}, "notes": ["Sites are numbered by element in the order of the structure's list, and are given only where an element's atoms differ by 0.05 e or more.", "A Bader charge is not an oxidation state: in a salt it's usually smaller, and in an alloy it also counts how the atoms share the space.", "Our own script averages the atoms' charges, and gives any maximum of the density on a bond between two like atoms of a non-metal or metalloid to those atoms.", "Electrons between the atoms, as in an electride, count as an atom's unless the density has a maximum there."], "values": {"mean_charges_e": {"La": 1.78, "Y": 1.91, "Ni": -0.22, "B": 0.47, "N": -2.04}, "charges_of_unlike_sites_e": {"N1": -1.83, "N2": -2.14}, "mean_basin_volumes_Å3": {"La": 18.1, "Y": 13.6, "Ni": 12.3, "B": 6.8, "N": 15.1}}, "structure": {"cell": {"a": 3.535, "c": 20.587}, "sites": [["La", "2a", 0, 0, 0], ["Y", "4e", 0, 0, 0.3722], ["Ni", "4d", 0, 0.5, 0.25], ["B", "4e", 0, 0, 0.1925], ["N", "2b", 0, 0, 0.5], ["N", "4e", 0, 0, 0.1222]], "relaxed_in": "r²SCAN", "starting_structure": "a calculated one from the Open Quantum Materials Database"}, "ground_state": {"method": "r²SCAN", "program": "our DFT code", "energy_above_hull_meV_per_atom": 64, "magnetic_order": "none"}, "run_times": {"this_property": ["Our DFT code, r²SCAN single point with Bader charges (10 atoms, 675 k-points): 29 s on 4 vCPUs (AMD EPYC)."]}}